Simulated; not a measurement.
{"formula": "HfRhAl", "space_group": "Pnma", "property": "plasma frequency and Fermi velocity", "method": {"name": "r²SCAN", "program": "The DFT code and BoltzTraP2 26.3.1", "known_error": "In our tests on 28 metals, its plasma frequencies missed the measured ones by 13% in the median and were mostly too high, most of all in the magnets Fe and FeSn, at 1.7 and 2.6 times the measured."}, "notes": ["BoltzTraP2 interpolated the bands from 1200 irreducible k-points. The sums over the Fermi surface are at 300 K, without spin–orbit coupling. The plasma frequency is Drude's, unscreened. All electrons are taken to have one mean free path λ, which isn't calculated. Correlations that make electrons heavier are left out."], "structure": {"cell": {"a": 6.316, "b": 4.285, "c": 7.465}, "sites": [["Hf", "4c", 0.0254, 0.25, 0.1807], ["Rh", "4c", 0.2473, 0.25, 0.8887], ["Al", "4c", 0.1432, 0.25, 0.5621]], "relaxed_in": "r²SCAN", "starting_structure": "a calculated one from the Open Quantum Materials Database"}, "values": {"plasma_frequency_eV": 3.6, "rms_fermi_velocity_1e5_m_per_s": 4.23, "resistivity_times_mean_free_path_1e-16_ohm_m2": 17.2, "lowest_plasma_frequency_eV": 2.8, "highest_plasma_frequency_eV": 4.02, "resistivity_times_mean_free_path_along_best_axis_1e-16_ohm_m2": 14.1, "resistivity_times_mean_free_path_along_worst_axis_1e-16_ohm_m2": 25.9}, "ground_state": {"method": "r²SCAN", "program": "dft", "energy_above_hull_meV_per_atom": 0, "magnetic_order": "none"}, "notes_on_the_results": {"notes": ["The plasma frequency is 4.02 eV along b, 3.87 along a and 2.80 along c, with a root mean square of 3.60. On their own k-mesh, these sums have 0.47 states per eV and atom at the Fermi level.", "The resistivity times λ is 14.1 × 10⁻¹⁶ Ω m² along b, 15.4 along a and 25.9 along c, with a harmonic mean of 17.2."]}, "run_times": {"this_property": ["r²SCAN single point with band energies, 7 runs (12 atoms, 224 k-points): from 7 s (bands at 75 k-points) to 49 s (bands at 1,200 k-points) on 16 vCPUs, summing to 2.7 min.", "BoltzTraP2, band interpolation and Boltzmann transport, 4 runs (12 atoms, 8 bands): from 4 s (75 irreducible k-points) to 12 s (1,200 irreducible k-points) on 4 vCPUs (AMD EPYC), summing to 25 s.", "Together these used 45 vCPU-minutes."]}}